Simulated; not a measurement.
{"formula": "NaCeZrS4", "space_group": "Imma", "property": "magnetic ground state among collinear orders", "method": {"name": "r²SCAN+rVV10", "program": "dft", "known_error": "On compounds of Ce, Yb and the actinides in our tests, it told rightly whether a magnet has a net moment or is an antiferromagnet in 29 of 41, and gave moments to 30 of 43 that have no magnetic order. Its competing phases and elements may have used any of our builds. Put on one zero, their energies agreed within 0.13 meV per atom in nine of ten, but about one magnetic run in fifty ended in another state."}, "notes": ["The moments are spins alone, and a site's is that within a sphere whose radius is about 0.4 of its atom's shortest bond.", "The polarisation is averaged over about 0.1 eV.", "r²SCAN leaves the 4f electron of trivalent Ce at the Fermi level, which can make an insulator a metal. A partly filled 4f shell has several states in r²SCAN, and a calculation can end in one that is up to 0.1 eV per atom above the lowest.", "r²SCAN+rVV10 can give a metal moments that are too large, or that the real one lacks, and can choose the wrong order.", "The moment on Ce is the spin alone, without the orbital moment, which opposes the spin and is usually larger."], "caution": "Some of these results are doubtful; see the notes after them.", "structure": {"cell": {"a": 7.606, "b": 8.373, "c": 11.446}, "sites": [["Na", "4e", 0, 0.25, 0.635], ["Ce", "4a", 0, 0, 0], ["Zr", "4c", 0.25, 0.25, 0.25], ["S", "8h", 0, 0.0381, 0.2477], ["S", "8i", 0.2447, 0.25, 0.0268]], "relaxed_in": "r²SCAN+rVV10", "starting_structure": "a calculated one from the Alexandria database"}, "values": {"magnetic_order": "ferromagnetic", "kind_of_order_is_decided_in_this_method": false, "net_moment_μB_per_formula_unit": 0.98, "magnetisation_T": 0.063, "site_moments_μB": {"Ce": 0.95}, "list_of_orders": [{"order": "spins opposed in all of the Ce–Ce pairs at 4.19 Å and half at 6.87 Å", "energy_meV_per_magnetic_atom": -0.8}, {"order": "spins opposed in half of the Ce–Ce pairs at 4.19 Å and half at 6.87 Å", "energy_meV_per_magnetic_atom": -0.5}, {"order": "spins opposed in all of the Ce–Ce pairs at 4.19 Å and none at 6.87 Å", "energy_meV_per_magnetic_atom": -0.5}, {"order": "spins opposed in none of the Ce–Ce pairs at 4.19 Å and half at 6.87 Å", "energy_meV_per_magnetic_atom": -0.3}, {"order": "parallel spins", "energy_meV_per_magnetic_atom": 0}]}, "ground_state": {"method": "r²SCAN+rVV10", "program": "dft", "energy_above_hull_meV_per_atom": 101}, "notes_on_the_results": {"notes": ["By their coarse meshes of k-points, the list's energies can be several meV off.", "The magnetic order is undecided, since the lowest states are too close to rank with confidence. One of them has opposed spins and no net moment, and the values are for another.", "This is the lowest state found from eight collinear starts. The list's distances and energies, per Ce, are from rougher runs with fewer k-points, on the structure relaxed from parallel spins. With the full k-points, and relaxed only where that promised a gain, the best other state lies 0.1 meV per Ce higher. The list leaves out further states, from +0.2 up.", "It isn't a half-metal: the minority spin has a gap of 1.69 eV, but the Fermi level lies 0.15 eV above it."]}}